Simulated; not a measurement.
{"formula": "CaMgIn2", "space_group": "Fm-3m", "property": "optical response and colour of a metal", "method": {"name": "r²SCAN", "program": "dft", "known_error": "In our tests on 21 metals, its reflectance near 633 nm missed the measured one by 4 percentage points in the median, but by 19 to 28 in copper, TiN and AuAl₂, and in an earlier test by 38 in VN."}, "notes": ["The spectrum is that of independent particles, without local fields or spin–orbit coupling. The free electrons' damping isn't calculated, but taken as 0.1 eV. The transitions between bands are smeared by 0.1 eV, and their lifetimes, which would smooth peaks and dips, are left out.", "A reflectance is a flat surface's at normal incidence, and the colour is that of its mirror reflection in daylight. They and ε are means over polarisations. The film is free-standing and has that mean ε, and the sunlight is AM1.5G. The sphere is far smaller than the wavelength, and a value for a range is a mean over photon energy. The dip is the lowest clear local minimum from 390 to 750 nm, and its place is only rough.", "The lowest plasmon is taken as the first energy at which ε₁ rises through zero with an ε₂ under 2, or under 5 if that zero is sharp. The strongest peak of energy loss can lie far higher. Over 8 eV ε₁ often grazes zero, so the plasmon can be many eV wide, and another zero could have counted. Its energy hasn't been tested against measurement."], "values": {"unscreened_plasma_energy_of_free_electrons_eV": 5.24, "lowest_plasmon_eV": 11.27, "interband_onset_eV": null, "reflectance_percent": {"450 nm": 47, "550 nm": 74, "633 nm": 82, "650 nm": 82}, "permittivity_at_633_nm": {"ε1": -17, "ε2": 8.5}, "dip_in_reflectance": {"wavelength_nm": 460, "reflectance_percent": 46}, "interband_ε2": {"0.5 eV": 180, "0.75 eV": 41, "1 eV": 32, "1.25 eV": 28, "1.5 eV": 18, "2 eV": 7.8, "3 eV": 16, "5 eV": 2.5}, "plasmonic_quality_−ε1/ε2_at_633_nm": 2.0, "colour_CIELAB": {"L*": 88, "a*": 2, "b*": 22, "C*": 22}, "sunlight_absorbed_by_an_opaque_piece_percent": 22, "daylight_through_a_10_nm_film_percent": 42, "absorption_of_a_small_sphere_in_water_um2_per_um3": {"400 to 700 nm": 20, "700 to 1350 nm": 2.2}, "mean_interband_ε2_from_800_to_2500_nm": 43}, "structure": {"cell": {"a": 7.384}, "sites": [["Ca", "4a", 0, 0, 0], ["Mg", "4b", 0.5, 0.5, 0.5], ["In", "8c", 0.25, 0.25, 0.25]], "relaxed_in": "r²SCAN", "starting_structure": "a calculated one from the Alexandria database"}, "ground_state": {"method": "r²SCAN", "program": "dft", "energy_above_hull_meV_per_atom": 70, "magnetic_order": "none"}, "notes_on_the_results": {"notes": ["With the transitions between bands, the lowest plasmon lies at 11.27 eV, where the mean ε₁ rises through zero and ε₂, with the free electrons' part, is 0.19.", "Up to 8 eV, the mean ε₂ of the transitions between bands has a local peak of 16 at 3.0 eV. It is already over 1 at 0.3 eV, the lowest energy that is looked at, so no onset is given. A clear window, in which it stays under 1 just above the plasmon, is looked for only where the plasmon lies under 5 eV.", "Between 0.5 and 5 eV, a small sphere of it in water absorbs with its most prominent peak at 2.48 eV, where its cross-section for each volume is 37 μm² per μm³ and ε is −4.9 + 6.9i. By 5 eV that cross-section has risen further, to 151. The sphere's plasmon needs ε₁ near −3.5 and a small ε₂."]}, "run_times": {"this_property": ["r²SCAN single point with independent-particle optics (4 atoms, 9×9×9 k-mesh, 58 bands, k·p interpolation between the k-points): 21 s on 4 vCPUs (AMD EPYC)."]}}